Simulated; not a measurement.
{"step": "Mo((CH3)3CN)2(N(CH3)2)2* → Mo(CH3C(CH2)(CH3)N)((CH3)3CN)(N(CH3)2)2* + H*", "covered_by": "CO*, 16 in the cell, or 9.1 a nm²", "face": "Mo(110)", "about": "Part of a network of reactions for the thermal atomic layer deposition of Mo on itself. The slab was cut from the crystal at rev-vdW-DF2's lattice (a = 3.149 Å), and is 6.7 Å thick, with its lowest 50% of atoms held. In rev-vdW-DF2's tests of this slab with Cl, CO and an adatom, a finer k-mesh than the energies' moved an energy of adsorption by up to 0.03 eV (1.5%), a wider cell (where the site was the same) by 0.02 eV (0.8%), and more held layers by 0.02 eV (0.9%), where the percentages are of those energies' mean size. ", "method": "Plane-wave PAW DFT in our DFT code. rev-vdW-DF2 made the structures and vibrations, from starts that learned potentials proposed, and r²SCAN+rVV10, optB88-vdW and RPBE are single points on those structures. optB88-vdW is close kin to rev-vdW-DF2, so their agreement shows little. RPBE has no dispersion, so it binds large fragments too weakly, to the slab and to each other. A star marks what is adsorbed. Energies are electronic, with no zero-point energy unless they say so. PET-MAD ran with D3 dispersion. The slab is Mo100, with its lowest 50 atoms held, in a cell of 1.75 nm² by 30 Å, with a dipole correction. Its k-mesh is 2×2 shifted for structures and 3×3 for energies, which are extrapolated from a Gaussian smearing of 0.2 eV. Each energy had a search for lower electronic states. rev-vdW-DF2's also tested for a magnet, and the other methods have spin only where it found one. In a bond or a structure the slab's atoms are marked (s) and the layer's (l), and z is from the slab's highest atom under the layer alone. Atoms count as bonded within 1.22 times the sum of their covalent radii plus 0.1 Å, and hollows of different stacking aren't told apart. Wavenumbers are with the slab held still, so by the reduced mass the stretch of a bond to one of its atoms is too low, by up to about half where that atom is much the lighter. The layer is held still too, so the stretch of a heavy atom's bond to one of its light atoms can be several times too low. The layer's copies are spectators, and whatever the equation names is added to them. Every structure has that same count, which stay whole on the slab but are arranged anew, and its energy is taken against the layer alone, as its own search arranged it, which needn't be the lowest way. What is added can squeeze the spectators into the rest of a small cell, which can cost more than on a wide face at this coverage. Only a metal atom that is added, bare or in a complex, may bond to spectators, and not if one of its ligands is their like. Any other bond to one counts as another species, and so as another step. Whether such a layer would form, or last at a process's temperature, isn't tested here. Each reactant and product is at its lowest found, in a cell of its own with the whole layer. But Mo((CH3)3CN)2(N(CH3)2)2* was sought by landing the free molecule, so a lower form may lie behind a barrier. A path may pass through such a form, and the values still count from the given one.", "the_layer_alone_in_rev-vdW-DF2": {"copies_by_their_bonds": {"C to 1 Mo": 5, "C to 3 Mo": 4, "C to 2 Mo": 3, "C to 2 Mo; O to 1 Mo": 2, "C to 3 Mo; O to 1 Mo": 1, "C to 4 Mo; O to 2 Mo": 1}}, "search": "The learned potential PET-MAD began 18 scans and 40 guesses with the bonds half made, tried tops in 112 further arrangements of the spectators, and refined the lowest. Another search began from a low pose of Mo((CH3)3CN)2(N(CH3)2)2* that DFT had relaxed, and DFT also tried pulling that apart. DFT tried only the lowest few paths, and a lower one may exist. Moves between sites, of the spectators too, are taken to be faster than the step.", "known_errors": ["Against 15 barriers of small molecules on Ru, Rh, Ir and NiAl, derived from measurements (three are those of functionals that match molecular beams, one of them RPBE), the mean absolute error was 0.41 eV (46% of the mean size) in rev-vdW-DF2, 0.50 (55%) in r²SCAN+rVV10, 0.35 (39%) in optB88-vdW and 0.16 (18%) in RPBE. On average rev-vdW-DF2 put the 7 from the gas 0.56 eV (77%) too low, the 5 splittings on the surface 0.29 eV (31%) too low and the 3 recombinations 0.28 eV (22%) too high. In rev-vdW-DF2, 29 differences between them of over 0.2 eV (0.87 on average) were 58% off, and 86% had the right sign. So rev-vdW-DF2 missed our pass mark (0.2 eV and 25%, with differences under 50% off and 85% right in sign). RPBE met it. Trends between faces are barely tested. No measured case had a halogen, a precursor or a large ligand, or was on Mo or a silicide.", "In all 26 whole reactions that were checked against tabulated enthalpies (of metal halides, carbonyls and RuO₄), all four methods put the way from the gaseous precursor to the film too far uphill, by a mean 1.6 to 1.9 eV a molecule (47% to 57% of the mean size). Their spread doesn't show this error, and how it's shared among the steps is unknown.", "That check is of clean faces. Among spectators only two values were checked, water's binding among O on Ru and CO's barrier to burning among O on Rh (with 0.44 of a layer, against the measured 0.5), and the mean absolute error was 0.18 eV (20% of the mean size) in rev-vdW-DF2, 0.33 (37%) in r²SCAN+rVV10, 0.18 (21%) in optB88-vdW and 0.27 (30%) in RPBE. These are too few for a pass.", "A lower arrangement may exist. A fragment that is no step's reactant has seldom had such a start.", "Of 161 random states and tops on covered faces, a search twice as long from another seed found one lower by over 0.1 eV for 29 (18%), by 1.12 eV at most, and only a higher one for 25. It found one for 1 of the 2 that had none.", "In 14 random cases with no spin in the narrower cells, VASP's r²SCAN+rVV10 gave the saddles' heights over their two ends within 0.008 eV of this program's on average (1.0% of their mean size), and 0.04 eV at worst."], "outcome": "The top is a saddle that was converged on DFT's forces, with a negative curvature along its mode. DFT relaxations from its two sides gave the structures before and after it. Those could stop at 0.05 eV/Å, so either may be a shelf and no true minimum.", "top_above_the_reactants_eV": {"covered": {"rev-vdW-DF2": 1.57, "r²SCAN+rVV10": 1.65, "optB88-vdW": 1.54, "RPBE": 0.78, "range": "0.87 eV, 63% of their mean size (0.11 eV without RPBE)"}, "clean": {"rev-vdW-DF2": 0.76, "r²SCAN+rVV10": 0.8, "optB88-vdW": 0.86, "RPBE": 0.95}}, "top_above_the_free_molecule_eV": {"covered": {"rev-vdW-DF2": 0.34, "r²SCAN+rVV10": 0.2, "optB88-vdW": 0.11, "RPBE": 2.72, "range": "2.61 eV, 310% of their mean size (0.23 eV without RPBE)", "signs": "agree"}, "clean": {"rev-vdW-DF2": -3.92, "r²SCAN+rVV10": -4.48, "optB88-vdW": -3.82, "RPBE": 0.51}}, "rise_of_the_top_from_the_clean_face_eV": {"rev-vdW-DF2": 4.26, "r²SCAN+rVV10": 4.68, "optB88-vdW": 3.93, "RPBE": 2.2, "range": "2.48 eV, 66% of their mean size (0.75 eV without RPBE)", "signs": "agree"}, "rates": {"about": "By transition-state theory, at kT/h over the highest in free energy of the top and the two sides, with no tunnelling, diffusion or count of equivalent paths. Where two fragments meet, a constant is per site, and is to be multiplied by both coverages. The adsorbate's atoms vibrate harmonically on a rigid slab, with imaginary modes and those under 50 cm⁻¹ raised to that, which understates the entropy of what is loosely bound. They leave out the layer's own vibrations and the entropy of its arrangements. The products apart have no energy here, so no rise to them is counted.", "°C": [200, 300, 400], "forward": {"rev-vdW-DF2_zero_point_change_to_the_top_eV": -0.2, "rev-vdW-DF2_prefactor_over_the_top_at_300_°C_per_s": "5.4e+14", "log10_rate_constant_per_s": {"rev-vdW-DF2": [-0.1, 2.7, 4.6], "r²SCAN+rVV10": [-0.9, 1.9, 4.0], "optB88-vdW": [0.3, 2.9, 4.8], "RPBE": [8.3, 9.6, 10.5], "range": [9.2, 7.7, 6.5], "range_without_RPBE": [1.2, 1.0, 0.8]}}, "from_the_gas": {"about": "Of an ideal gas that is trapped at every collision, and then either leaves or takes this step, on 15 sites a nm². It assumes a free way to where the path begins, which may be a ready hole in the layer, so the real chance may be orders of magnitude lower.", "collisions_per_site_and_s_at_10_Pa": [4500.0, 4100.0, 3700.0], "log10_chance_per_collision_if_the_way_in_is_free": {"rev-vdW-DF2": [-9.5, -8.9, -8.5], "r²SCAN+rVV10": [-8.0, -7.7, -7.5], "optB88-vdW": [-7.0, -6.9, -6.8], "RPBE": [-34.8, -29.8, -26.3], "range": [27.8, 22.9, 19.5], "range_without_RPBE": [2.5, 2.0, 1.7]}}}, "in_rev-vdW-DF2": {"apart": {"Mo((CH3)3CN)2(N(CH3)2)2*": "H to 1 Mo (×2); N to 1 Mo; C to 1 Mo; Mo to a spectator's O"}, "along_the_path": {"before": {"eV_against_the_top_on_the_structures_mesh": -1.08, "parting_C2–H4_Å": 1.12, "bonded": "no bond to the slab"}, "top": {"eV_against_the_top_on_the_structures_mesh": 0.0, "parting_C2–H4_Å": 1.78, "bonded": "C to 1 Mo; H to 2 Mo"}, "after": {"eV_against_the_top_on_the_structures_mesh": -0.53, "parting_C2–H4_Å": 2.85, "bonded": "C to 2 Mo; H to 3 Mo"}}, "at_the_top": {"bonds_to_the_slab_Å": {"C2–Mo(s)": [2.41], "H4–Mo(s)": [1.85, 2.02]}, "own_bonds_Å": {"C2–C6": 1.54, "C6–C7": 1.53, "C6–C11": 1.52, "Mo1–N15": 1.79, "C6–N15": 1.44, "C16–C20": 1.54, "C20–C21": 1.53, "C20–C25": 1.54, "Mo1–N29": 1.75, "C20–N29": 1.45, "Mo1–N34": 1.97, "C30–N34": 1.45, "N34–C35": 1.45, "Mo1–N43": 1.98, "C39–N43": 1.45, "N43–C44": 1.46}, "bader_charge_e": 0.19, "bader_charges_e": {"Mo1": 2.15, "C2": -0.23, "C6": 0.4, "C7": 0.03, "C11": 0.03, "N15": -1.05, "C16": 0.03, "C20": 0.38, "C21": 0.03, "C25": 0.03, "N29": -1.04, "C30": 0.33, "N34": -1.05, "C35": 0.35, "C39": 0.34, "N43": -1.07, "C44": 0.34}, "work_function_eV": {"the_layer_alone": 6.41, "with_it": 4.89}, "wavenumbers_cm-1": "727i 24 27 35 46 57 61 63 65 75 82 86 92 108 117 134 150 165 167 176 196 197 205 213 217 222 232 244 264 277 284 288 311 319 321 325 333 347 355 362 373 443 468 509 514 530 550 561 571 606 631 757 792 887 896 901 918 927 934 939 953 988 1008 1012 1023 1030 1034 1039 1054 1061 1081 1097 1118 1136 1150 1153 1188 1189 1198 1212 1218 1222 1234 1334 1337 1340 1342 1358 1372 1379 1384 1400 1406 1409 1418 1420 1421 1423 1425 1425 1431 1432 1436 1438 1440 1443 1445 1446 1452 1454 1467 1478 2875 2880 2881 2882 2889 2912 2919 2932 2941 2947 2948 2954 2955 2970 3010 3011 3011 3014 3016 3019 3029 3043 3044 3048 3052 3052 3062 3067 3092", "to_the_nearest_spectators_Å": ["H14–O(l) 2.23", "H31–O(l) 2.47", "H5–C(l) 2.47"], "structure_Å": "Mo1 0.00 0.00 5.97; C2 -1.30 0.80 2.35; H3 -0.67 1.69 2.46; H4 -2.40 1.70 1.29; H5 -0.65 -0.09 2.19; C6 -2.11 0.59 3.65; C7 -3.05 1.76 3.95; H8 -3.86 1.79 3.20; H9 -2.51 2.72 3.94; H10 -3.51 1.61 4.93; C11 -2.89 -0.72 3.66; H12 -3.34 -0.88 4.65; H13 -2.23 -1.58 3.45; H14 -3.69 -0.70 2.92; N15 -1.07 0.57 4.65; C16 0.96 -3.88 5.98; H17 1.87 -3.62 6.55; H18 1.13 -3.64 4.92; H19 0.80 -4.96 6.06; C20 -0.26 -3.12 6.53; C21 -1.53 -3.54 5.79; H22 -1.42 -3.37 4.71; H23 -2.40 -2.97 6.15; H24 -1.73 -4.61 5.94; C25 -0.41 -3.40 8.04; H26 -0.57 -4.48 8.20; H27 -1.28 -2.86 8.44; H28 0.49 -3.09 8.59; N29 -0.01 -1.71 6.37; C30 2.18 1.90 5.39; H31 2.84 2.02 4.51; H32 2.71 2.33 6.26; H33 1.27 2.48 5.21; N34 1.88 0.50 5.62; C35 3.05 -0.35 5.66; H36 3.76 0.00 6.43; H37 3.58 -0.31 4.69; H38 2.78 -1.39 5.86; C39 -0.54 0.46 8.94; H40 0.05 1.15 9.57; H41 -0.05 -0.52 8.96; H42 -1.54 0.36 9.39; N43 -0.64 0.96 7.58; C44 -1.27 2.27 7.52; H45 -0.68 3.01 8.10; H46 -2.28 2.23 7.96; H47 -1.35 2.62 6.48; Mo(s) -1.71 0.59 -0.02; Mo(s) -2.65 3.14 -0.11; O(l) -5.13 -1.75 1.59; O(l) 2.06 0.74 2.55; C(l) -0.24 -2.47 1.69"}}, "notes": ["Mo((CH3)3CN)2(N(CH3)2)2* is bound differently on the clean face (Mo to 4 Mo; N to 1 Mo (×4)), so the two faces' values are of unlike states.", "The two faces' tops are bound in unlike ways, so their difference includes a change of path.", "In RPBE the reactant lies above the free molecule at this structure, so barriers and rates from that state mean little there."], "run_times": ["a search for a fragment's layers with the learned potential PET-MAD (166 atoms): 9,360 s on 16 vCPUs (AMD EPYC).", "anneals by molecular dynamics, and relaxations with a learned potential, and not DFT (132 atoms): 78 s on one shared H100.", "relaxations with a learned potential, and not DFT (132 atoms): 2 s on one shared H100.", "rev-vdW-DF2 relaxation of a slab in our DFT code, 4 runs (132 atoms): 332 to 587 s each on 16 vCPUs (AMD EPYC, Intel Xeon).", "rev-vdW-DF2 single point on a slab in our DFT code, with a search for lower electronic states, 2 runs (132 atoms): 73 to 453 s each on 16 vCPUs (AMD EPYC).", "a search for a fragment's poses with the learned potential PET-MAD (147 atoms): 1,526 s on 16 vCPUs (AMD EPYC).", "a search for a step's saddles with the learned potential PET-MAD, 3 runs (147 to 179 atoms): 1,020 to 6,565 s each on 16 vCPUs (AMD EPYC, Intel Xeon).", "a search for a fragment's poses among spectators with the learned potential PET-MAD (179 atoms): 2,380 s on 16 vCPUs (AMD EPYC).", "a run of our DFT code that needed more memory, 3 runs (132 to 179 atoms): 352 to 7,758 s each on 16 vCPUs (AMD EPYC, Intel Xeon).", "rev-vdW-DF2 search for a saddle and its ends in our DFT code, with the learned potential PET-MAD choosing the steps (179 atoms): 4,949 s on 32 vCPUs (AMD EPYC).", "rev-vdW-DF2 single point on a slab in our DFT code, with a search for lower electronic states, 2 runs (132 to 179 atoms): 299 to 1,062 s each on 32 vCPUs (AMD EPYC, Intel Xeon).", "r²SCAN+rVV10 single point on a slab in our DFT code, with a search for lower electronic states, 2 runs (132 to 179 atoms): 376 to 873 s each on 16 vCPUs (AMD EPYC, Intel Xeon).", "optB88-vdW single point on a slab in our DFT code, with a search for lower electronic states, 2 runs (132 to 179 atoms): 128 to 234 s each on 16 vCPUs (AMD EPYC, Intel Xeon).", "RPBE single point on a slab in our DFT code, with a search for lower electronic states, 2 runs (132 to 179 atoms): 118 to 228 s each on 16 vCPUs (AMD EPYC, Intel Xeon).", "rev-vdW-DF2 search for a saddle and its ends in our DFT code, with the learned potential PET-MAD choosing the steps, 2 runs (179 atoms): 2,412 to 7,765 s each on 16 vCPUs (AMD EPYC, Intel Xeon).", "rev-vdW-DF2 force constants of an adsorbate by finite differences in our DFT code, 8 runs (179 atoms): 1,635 to 3,434 s each on 16 vCPUs (AMD EPYC, Intel Xeon)."]}